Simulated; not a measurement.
{"formula": "Mg2MnAu8", "space_group": "C2/m", "property": "plasma frequency and Fermi velocity", "method": {"name": "r²SCAN", "program": "The DFT code and BoltzTraP2 26.3.1", "known_error": "In our tests on 28 metals, its plasma frequencies missed the measured ones by 13% in the median and were mostly too high, most of all in the magnets Fe and FeSn, at 1.7 and 2.6 times the measured."}, "notes": ["BoltzTraP2 interpolated the bands from 2471 irreducible k-points. The sums over the Fermi surface are at 300 K, without spin–orbit coupling. The plasma frequency is Drude's, unscreened. All electrons are taken to have one mean free path λ, which isn't calculated. Correlations that make electrons heavier are left out.", "These are the figures of the magnetic order that is given, and can change much with that order.", "The remaining notes are on the crystal's structure and ground state.", "r²SCAN can give a metal moments that are too large, or that the real one lacks, and can choose the wrong order."], "caution": "The crystal's structure or ground state is in some doubt; see the notes after the results.", "structure": {"cell": {"a": 14.681, "b": 4.109, "c": 6.571, "beta": 107.03}, "sites": [["Mg", "4i", 0.2792, 0, 0.3467], ["Mn", "2a", 0, 0, 0], ["Au", "4i", 0.099, 0, 0.4477], ["Au", "4i", 0.1773, 0, 0.9086], ["Au", "4i", 0.3582, 0, 0.8098], ["Au", "4i", 0.4592, 0, 0.2693]], "relaxed_in": "r²SCAN", "starting_structure": "a calculated one from the Alexandria database"}, "values": {"plasma_frequency_eV": 5.91, "rms_fermi_velocity_1e5_m_per_s": 9.22, "resistivity_times_mean_free_path_1e-16_ohm_m2": 13.9, "lowest_plasma_frequency_eV": 5.49, "highest_plasma_frequency_eV": 6.14, "resistivity_times_mean_free_path_along_best_axis_1e-16_ohm_m2": 13.2, "resistivity_times_mean_free_path_along_worst_axis_1e-16_ohm_m2": 15.6, "spin_polarisation_of_current_percent": 26}, "ground_state": {"method": "r²SCAN", "program": "dft", "energy_above_hull_meV_per_atom": 31, "magnetic_order": "ferromagnetic", "kind_of_order_is_decided_in_this_method": false}, "notes_on_the_results": {"notes": ["The plasma frequency is 6.14 eV along b, 6.08 at 25° from [10−1] and 5.49 at 18° from [101], with a root mean square of 5.91.", "The resistivity times λ is 13.2 × 10⁻¹⁶ Ω m² along b, 13.3 at 20° from [10−1] and 15.6 at 23° from [101], with a harmonic mean of 13.9.", "The mean plasma frequency is 4.69 eV for the majority spin and 3.60 eV for the minority spin, which add in squares. In these sums the two spins have 0.14 and 0.13 states per eV and atom, with root-mean-square velocities of 10.3 and 8.00 × 10⁵ m/s. With one relaxation time, the current's spin polarisation is 26%, in favour of the majority spin.", "The remaining notes are on the crystal's structure and ground state.", "The crystal's relaxation began in space group Immm with 11 atoms in the primitive cell, and didn't keep that symmetry.", "The magnetic order is undecided, since an order that lay near or below parallel spins in rougher runs has no final run on this structure."]}, "run_times": {"this_property": ["r²SCAN single point with band energies, 15 runs (11 atoms, 512 k-points, spin-polarised): from 35 s (bands at 353 k-points) to 91 s (bands at 320 k-points) on 16 vCPUs, summing to 14 min.", "BoltzTraP2, band interpolation and Boltzmann transport, 4 runs (11 atoms, 10 bands): from 20 s (121 irreducible k-points) to 44 s (2,471 irreducible k-points) on 4 vCPUs (Intel Xeon), summing to 1.8 min.", "Together these used 3.8 vCPU-hours."]}}